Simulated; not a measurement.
{"formula": "Sc2Rh3Al", "space_group": "P4/mmm", "property": "electric field gradients and quadrupole couplings", "method": {"name": "r²SCAN", "program": "dft", "known_error": "In our tests on 74 crystals, 83 quadrupole couplings of various elements lay typically 10% from the measured ones, and within 25% four times in five, though small ones can be far off."}, "notes": ["The gradients are for atoms at rest. Vzz is the tensor's principal value of largest size. A coupling is the size of eQVzz/h, for the isotope's tabulated quadrupole moment Q (Stone, IAEA, INDC(NDS)-0833, 2021). A site's number counts its element's sites in the structure's order."], "caution": "Some of these results are doubtful; see the notes after them.", "values": {"sites": {"Sc": {"Vzz_1e21_V_per_m2": 0.1, "asymmetry": 0.0, "isotope": "45Sc", "quadrupole_coupling_size_MHz": 0.552, "highest_NQR_line_MHz": 0.118}, "Rh1": {"Vzz_1e21_V_per_m2": 2.17, "asymmetry": 0.0}, "Rh2": {"Vzz_1e21_V_per_m2": -3.25, "asymmetry": 0.0}, "Al": {"Vzz_1e21_V_per_m2": -0.91, "asymmetry": 0.0, "Vzz_axis": "along c", "isotope": "27Al", "quadrupole_coupling_size_MHz": 3.23, "highest_NQR_line_MHz": 0.969}}}, "structure": {"cell": {"a": 3.139, "c": 9.381}, "sites": [["Sc", "2g", 0, 0, 0.1735], ["Rh", "1c", 0.5, 0.5, 0], ["Rh", "2h", 0.5, 0.5, 0.3474], ["Al", "1b", 0, 0, 0.5]], "relaxed_in": "r²SCAN", "starting_structure": "a calculated one from the Alexandria database"}, "ground_state": {"method": "r²SCAN", "program": "dft", "energy_above_hull_meV_per_atom": 50, "magnetic_order": "none"}, "notes_on_the_results": {"notes": ["By Löwdin's projections, Al's p orbital along the axis of Vzz holds 0.84 electrons, and the two across it 0.72 each on average. These counts move charge from anions to cations, so they compare only between sites with like neighbours, and to about 0.03 electron. In our tests an imbalance of under 0.2 electron followed the gradient poorly.", "At Sc, Rh1 and Rh2, a coarser mesh of k-points may change the gradient by up to a quarter, or by 0.04 × 10²¹ V/m² where it is small."]}, "run_times": {"this_property": ["r²SCAN single point with electric field gradients (6 atoms, 4,056 k-points): 11 s on 16 vCPUs (Intel Xeon).", "r²SCAN single point with electric field gradients (6 atoms, 1,960 k-points): 21 s on 4 vCPUs (Intel Xeon).", "r²SCAN single point (6 atoms, 968 k-points): 16 s on 4 vCPUs (Intel Xeon).", "Together these used 5.4 vCPU-minutes."]}}